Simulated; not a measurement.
{"formula": "Sr2NH", "space_group": "R-3m", "property": "band gap", "method": {"name": "HSE06, without phonons or spin–orbit coupling, but for the values that name the coupling", "program": "dft", "known_error": "In our tests on 150 semiconductors to which it gave 1 to 4 eV, HSE06 missed the measured gap by 0.3 eV on average, and was up to about 1 eV too narrow in ionic ones."}, "notes": ["Coordinates of k are in the reciprocal axes of the conventional cell."], "values": {"band_gap_eV": 2.72, "gap_type": "direct", "valence_top_at": "zone-boundary point k = (0.5, 0, 0.5)", "conduction_bottom_at": "zone-boundary point k = (0.5, 0, 0.5)", "least_direct_gap_eV": 2.72, "band_gap_with_spin_orbit_eV": 2.72}, "structure": {"cell": {"a": 3.806, "c": 18.932}, "sites": [["Sr", "6c", 0, 0, 0.2615], ["N", "3a", 0, 0, 0], ["H", "3b", 0, 0, 0.5]], "relaxed_in": "r²SCAN", "starting_structure": "a calculated one from the Materials Project"}, "ground_state": {"method": "r²SCAN", "program": "dft", "energy_above_hull_meV_per_atom": 0, "band_gap_eV": 2.11, "magnetic_order": "none"}, "notes_on_the_results": {"notes": ["Spin–orbit coupling doesn't change the gap in r²SCAN on this structure, and so is taken not to change HSE06's."]}, "run_times": {"this_property": ["HSE06 single point with band energies (4 atoms, 108 k-points, bands at 3 k-points): 8 s on 16 vCPUs (Intel Xeon).", "r²SCAN+SOC single point with band energies (4 atoms, 108 k-points, with a search for the band edges over many further k-points): 10 s on 4 vCPUs (AMD EPYC).", "Together these used 2.8 vCPU-minutes.", "Of these, the runs added for a study of the band edges with spin–orbit coupling (methods run: r²SCAN+SOC) used 40 vCPU-seconds.", "A calculation may also rest on runs that weren't added for it."]}}